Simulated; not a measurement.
{"conductor": "CoSi2 (fluorite)", "boundary": "Σ5 (310)[001] symmetric tilt boundary", "disorientation_deg": 36.9, "guest": "Si in place of Co", "series": ["The resistance that guests add to the Σ5 (310)[001] symmetric tilt boundary of CoSi2 (fluorite)", "The resistance that Si adds to conductors' grain boundaries"], "method": "Landauer transmission at zero bias between two semi-infinite perfect crystals, from plane-wave PAW DFT in our DFT code, in r²SCAN, PBEsol and LAK (the meta-GGA of Lebeda, Aschebrock and Kümmel), all on one structure. The junction's potential comes from a slab of 351 atoms, with about 15 Å or more of each crystal, k-points that span 38 Å or more, a Gaussian smearing of 0.1 eV and no search for lower electronic states. Each crystal's potential comes from a bulk run of its own. The plane waves fade out smoothly around 510 eV in r²SCAN, 390 eV in PBEsol and 570 eV in LAK. The conductance per area, G, is averaged over the electrons' energies at 300 K, with the atoms at rest, and is summed over 343 inequivalent k-points in r²SCAN, which the program refined. With G₁ and G₂ the perfect crystals' ballistic conductances, the specific resistance is 1/G − (1/G₁ + 1/G₂)/2, a formula that takes the arriving electrons' directions to be randomised. 1 fΩ m² is 10⁻¹⁵ Ω m². Those sizes and methods are of the cell with 1.12 guests per nm². The clean boundary has the same cutoffs, in its own repeat.", "structure_found_by": "The clean boundary is flat, ordered and at 0 K. 6,984 trials on interatomic potentials, ranked by the learned potential PET-MAD, proposed its forms, at the crystal's own composition. r²SCAN relaxed the best in a periodic bicrystal, whose boundaries are about 12 Å apart, and this is the lowest that ended soundly, or the simplest that ties with it. It was then set between two perfect crystals at r²SCAN's lattice, which were held at the offset of that bicrystal's grains, and r²SCAN relaxed the 19 Å between them again, in a slab with about 7 Å or more of each. At 1.12 guests per nm², a learned potential proposed the guest's sites, r²SCAN relaxed 7 of them, and the lowest sound one was taken. Every cell was relaxed as a bicrystal with guests at one of its two boundaries, whose grains could part and slide, and then between perfect crystals as the clean one was. The guests are an ordered array, and not a random one. The dilute guest had no moment over 0.1 μB, so no cell has spin.", "tests": "On 15 ordered grain boundaries in 11 conductors, 25 Å of each crystal in the slab changed the resistance by at most 0.5%. Relaxing a region about 10 Å thicker around each of those boundaries changed its resistance by at most 2%. As a second code, SIESTA with TBtrans repeated 200 of our smaller ordered boundaries in PBEsol, on the same structures and by the same formula. Of those, 95 had a guest, and 183 were drawn at random. It gave no result on 2 more. Our DFT code's whole resistance differed from SIESTA's by a median 1.3%, and by at most 20%. In seven null tests, in which the guest was the host's own atom in a shaken supercell, the resistance came within 1.5% of the clean boundary's, and our margin for a real change is twice that. Without the refined run, what the guests add in the main method moved by a median 0.2% of the clean boundary's resistance, and by at most 3%, in 51 cells of 19 cases. A null test at copper's coherent twin was then 3.6% off, so without that run the margin is 7% at a boundary that reflects under a tenth.", "lab_check": "We found no usable measurement of what a known amount of an impurity adds to a boundary's resistance. On elemental metals' clean boundaries this method missed its lab check, as in earlier studies, since real polycrystals resisted up to several times as much.", "doubts": ["Some of these results are doubtful; see the notes after them."], "the_dilute_site": {"about": "In r²SCAN, PBEsol and RPBE, on r²SCAN's structures, scaled to each method's lattice, at a fixed length and at 0 K. A negative energy favours the boundary over the guest's lowest such site in the bulk. In 20 tests, twice the area moved such an energy by about 0.04 eV on average (3 to 6% of the mean size), and by 0.2 eV at most. The lab check above isn't of these energies.", "sort": "in place of Co", "distance_from_the_boundary's_plane_A": 0.24, "segregation_energy_eV": {"r²SCAN": -1.24, "PBEsol": -1.22, "RPBE": -1.03}}, "by_coverage": [{"guests_per_nm2": 1.12, "guests'_spacing_along_their_rows_and_between_those_A": [8.4, 10.6], "doubts": ["Some of these results are doubtful; see the notes after them."], "results": {"r²SCAN": {"specific_resistance_fOhm_m2": 2.7, "conductance_per_fOhm_m2": 0.2531, "perfect_crystal's_ballistic_conductance_per_fOhm_m2": 0.796, "percent_of_channels_reflected": 68.2, "program's_estimate_of_the_k_sum's_error_in_the_conductance_percent": 0.8}, "PBEsol": {"specific_resistance_fOhm_m2": 2.54, "conductance_per_fOhm_m2": 0.2647, "perfect_crystal's_ballistic_conductance_per_fOhm_m2": 0.808, "percent_of_channels_reflected": 67.3, "program's_estimate_of_the_k_sum's_error_in_the_conductance_percent": 0.8}, "LAK": {"specific_resistance_fOhm_m2": 2.84, "conductance_per_fOhm_m2": 0.2434, "perfect_crystal's_ballistic_conductance_per_fOhm_m2": 0.787, "percent_of_channels_reflected": 69.1, "program's_estimate_of_the_k_sum's_error_in_the_conductance_percent": 0.8}}, "clean_boundary's_specific_resistance_fOhm_m2": {"r²SCAN": 2.35, "PBEsol": 2.23, "LAK": 2.47}, "added_resistance_fOhm_m2": {"r²SCAN": 0.34, "PBEsol": 0.31, "LAK": 0.36}, "added_as_percent_of_the_clean": {"r²SCAN": 15, "PBEsol": 14, "LAK": 15}, "agreement": "All 3 methods with a value have it raise the resistance, by 14% to 15%.", "in_r²SCAN": {"guest's_neighbours_within_1.25_times_its_shortest_bonds_A": {"Co": [2.35, 2.35, 2.44, 2.7], "Si": [2.39, 2.54, 2.56, 2.57, 2.61, 2.84]}, "widening_over_the_clean_boundary_A": 0.02, "grains'_slide_from_the_start_A": 0.04, "largest_change_in_a_distance_under_3.5_A_from_the_start_A": 0.05, "guest's_Bader_charge_e": 0.24}, "notes_on_the_results": {"doubts": ["In r²SCAN and PBEsol and LAK this cell or the clean one lacks the second, refined self-consistent run, so their difference is less sure."]}}], "the_boundary": {"about": "In r²SCAN, for the clean boundary in the periodic bicrystal. A bond joins unlike atoms within 2.88 Å. An atom is disturbed if its neighbours lie, as a root mean square, over a tenth of the shortest bond from their places in either grain.", "lattice_constants_A": [5.316, 5.316, 5.316], "energy_J_m2": 1.29, "excess_volume_A3_per_A2": 0.22, "repeat's_area_A2": 89.4, "the_boundary's_plane_is": "no mirror or glide plane", "disturbed_atoms_per_nm2": 56.0, "net_bonds_missing_per_nm2": 7.8, "shortest_distances_A": {"bicrystal": {"Co–Co": 2.49, "Co–Si": 2.18, "Si–Si": 2.38}, "bulk": {"Co–Co": 3.76, "Co–Si": 2.3, "Si–Si": 2.66}}}, "structure_at_1.12_guests_per_nm2": {"guest's_place_among_the_atoms_between_counted_from_0": 61, "repeat_in_the_plane_A": [[10.6311, 0.0, 0.0], [0.0, 8.4046, 0.0]], "lower_crystal": {"fills_the_heights_below_A": 3.241, "vectors_A": [[-5.3155, 0.0, 0.0], [0.0, -8.4046, 0.0], [2.6578, -2.5214, 0.8405]], "atoms_A": [["Co", -0.011, 6.865, 1.14], ["Si", 1.318, 6.025, 2.821], ["Si", 3.975, 4.344, 6.183]]}, "atoms_between_A": [["Si", 6.635, 3.501, 3.666], ["Si", 1.323, 3.499, 3.668], ["Si", 3.974, 3.501, 3.667], ["Si", 9.286, 3.499, 3.668], ["Co", 7.959, 7.707, 3.657], ["Co", 2.649, 7.707, 3.657], ["Si", 9.285, 0.984, 4.498], ["Si", 3.979, 0.979, 4.504], ["Si", 6.629, 0.979, 4.504], ["Si", 1.323, 0.984, 4.498], ["Co", -0.011, 5.181, 4.502], ["Co", 5.304, 5.184, 4.495], ["Si", 1.318, 6.867, 5.336], ["Si", 6.628, 6.867, 5.341], ["Si", 9.29, 6.867, 5.336], ["Si", 3.98, 6.867, 5.341], ["Co", 2.655, 2.658, 5.357], ["Co", 7.953, 2.658, 5.357], ["Si", 3.976, 4.353, 6.176], ["Si", 9.278, 4.349, 6.169], ["Si", 1.33, 4.349, 6.169], ["Si", 6.632, 4.353, 6.176], ["Co", 5.304, 0.148, 6.205], ["Co", -0.012, 0.148, 6.177], ["Si", 9.28, 1.816, 7.036], ["Co", 2.649, 6.037, 7.029], ["Si", 1.327, 1.816, 7.036], ["Co", 7.959, 6.037, 7.029], ["Si", 6.635, 1.827, 7.052], ["Si", 3.973, 1.827, 7.052], ["Co", -0.012, 3.515, 7.838], ["Si", 9.296, 7.721, 7.855], ["Si", 1.312, 7.721, 7.855], ["Si", 3.992, 7.692, 7.872], ["Si", 6.615, 7.692, 7.872], ["Co", 5.304, 3.541, 7.875], ["Si", 1.3, 5.211, 8.674], ["Si", 9.308, 5.211, 8.674], ["Si", 3.935, 5.177, 8.709], ["Si", 6.672, 5.177, 8.709], ["Co", 7.964, 0.95, 8.756], ["Co", 2.643, 0.95, 8.756], ["Si", 9.298, 2.663, 9.5], ["Si", 1.309, 2.663, 9.5], ["Si", 3.949, 2.702, 9.508], ["Si", 6.658, 2.701, 9.508], ["Co", -0.012, 6.945, 9.567], ["Co", 5.304, 6.833, 9.645], ["Si", 6.61, 0.15, 10.36], ["Si", 3.997, 0.15, 10.359], ["Co", 2.539, 4.331, 10.439], ["Co", 8.068, 4.331, 10.439], ["Si", 9.312, 0.226, 10.508], ["Si", 1.295, 0.226, 10.508], ["Si", 1.38, 6.177, 11.139], ["Si", 9.227, 6.177, 11.139], ["Si", 3.907, 6.037, 11.182], ["Si", 6.7, 6.037, 11.182], ["Co", 5.303, 1.98, 11.225], ["Co", -0.012, 2.008, 11.281], ["Co", -0.012, 4.587, 11.958], ["Si", 6.606, 3.698, 12.172], ["Si", 4.0, 3.698, 12.172], ["Si", 8.891, 3.025, 12.408], ["Si", 1.715, 3.025, 12.407], ["Si", 7.116, 1.206, 12.442], ["Si", 3.49, 1.206, 12.441], ["Co", 2.649, 7.508, 12.522], ["Co", 7.958, 7.509, 12.522], ["Si", -0.012, 1.318, 13.372], ["Si", 1.306, 5.619, 13.568], ["Si", 9.3, 5.619, 13.567], ["Si", 3.92, 5.84, 13.597], ["Si", 6.686, 5.841, 13.597], ["Co", 5.303, 1.873, 13.681], ["Co", 2.791, 3.971, 14.274], ["Co", 7.815, 3.971, 14.274], ["Si", 1.386, 8.062, 14.42], ["Si", 9.22, 8.062, 14.42], ["Si", 3.999, 8.329, 14.431], ["Si", 6.606, 8.329, 14.431], ["Co", 5.303, 6.591, 15.16], ["Si", 1.371, 2.345, 15.196], ["Si", 9.235, 2.345, 15.196], ["Co", -0.013, 6.44, 15.229], ["Si", 3.953, 2.338, 15.422], ["Si", 6.653, 2.339, 15.422], ["Si", 9.224, 4.803, 16.049], ["Si", 1.381, 4.803, 16.049], ["Si", 4.003, 4.866, 16.097], ["Si", 6.602, 4.866, 16.097], ["Co", 2.613, 0.621, 16.098], ["Co", 7.992, 0.621, 16.098], ["Co", -0.013, 3.15, 16.828], ["Si", 1.291, 7.338, 16.938], ["Si", 9.314, 7.338, 16.938], ["Si", 6.63, 7.362, 16.942], ["Si", 3.976, 7.362, 16.942], ["Co", 5.303, 3.188, 17.026], ["Co", 7.959, 5.669, 17.747], ["Co", 2.646, 5.669, 17.747], ["Si", 1.302, 1.481, 17.774], ["Si", 9.303, 1.481, 17.774], ["Si", 3.959, 1.469, 17.807], ["Si", 6.646, 1.469, 17.806], ["Si", 9.308, 3.986, 18.58], ["Si", 1.297, 3.986, 18.58], ["Co", -0.013, 8.204, 18.617], ["Co", 5.303, 8.196, 18.614], ["Si", 6.654, 4.013, 18.657], ["Si", 3.951, 4.013, 18.657], ["Si", 3.966, 6.515, 19.455], ["Si", 9.287, 6.507, 19.443], ["Si", 6.639, 6.515, 19.455], ["Si", 1.318, 6.507, 19.443], ["Co", 2.626, 2.318, 19.463], ["Co", 7.979, 2.318, 19.463], ["Si", 1.316, 0.626, 20.304], ["Si", 6.638, 0.629, 20.304], ["Si", 3.966, 0.628, 20.304], ["Si", 9.289, 0.625, 20.304], ["Co", 10.618, 4.824, 20.28], ["Co", 5.302, 4.844, 20.309], ["Si", 9.295, 3.152, 21.147], ["Si", 3.971, 3.153, 21.145], ["Si", 1.309, 3.151, 21.147], ["Si", 6.633, 3.152, 21.145], ["Co", 7.965, 7.347, 21.138], ["Co", 2.639, 7.347, 21.138], ["Si", 6.634, 5.673, 21.984], ["Si", 1.309, 5.667, 21.971], ["Si", 9.295, 5.667, 21.971], ["Si", 3.971, 5.673, 21.984], ["Co", 5.302, 1.47, 21.98], ["Co", 10.618, 1.467, 21.985]], "upper_crystal": {"fills_the_heights_above_A": 22.401, "vectors_A": [[5.3155, 0.0, 0.0], [0.0, 8.4046, 0.0], [-2.6578, 2.5214, 0.8405]], "atoms_A": [["Co", 5.302, 8.192, 18.619], ["Si", 3.973, 9.033, 20.3], ["Si", 1.315, 10.714, 23.662]]}}, "notes_on_the_results": {"doubts": ["Few or none of the search's random starts led straight to this form, so a lower one may well exist."]}, "run_times": ["r²SCAN relaxation between two leads, in our DFT code (231 atoms): 19 s on one H200.", "r²SCAN relaxation of a bicrystal and its third vector, in our DFT code, 2 runs (174 atoms): 60 to 112 s each on 32 vCPUs (AMD EPYC).", "r²SCAN relaxation between two leads, in our DFT code (231 atoms): 508 s on 32 vCPUs (Intel Xeon).", "r²SCAN transmission in our DFT code, 2 runs (351 atoms): 425 to 470 s each on one H100.", "PBEsol transmission in our DFT code, 2 runs (351 atoms): 323 to 354 s each on one H100.", "LAK transmission in our DFT code, 2 runs (351 atoms): 471 to 584 s each on one H100."]}